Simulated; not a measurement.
{"formula": "Eu3Rh4Al12", "space_group": "P6_3/mmc", "property": "Mössbauer parameters", "of": {"nucleus": "151Eu"}, "method": {"name": "r²SCAN", "program": "dft", "known_error": "In our tests its isomer shifts missed 26 measured ones by 1.3 mm/s on average, of a range of 14."}, "notes": ["The parameters are for atoms at rest. Velocities are for the γ ray of 21.54 keV. The coupling is eQVzz, for the ground level's tabulated quadrupole moment Q of +903 mb (Stone, IAEA, INDC(NDS)-0833, 2021).", "The isomer shift is against EuF₃, from the density at the nucleus by a straight line that is fitted to the measured shifts of 26 sites. It spreads the shifts of Eu(II) about half as widely again as they are measured. For Eu(III) it has held only in oxides and a fluoride. Beside Cl and Br, r²SCAN left that ion partly divalent, and its shift 4 mm/s too low. We haven't compared this nucleus's calculated couplings with measured ones.", "Spin–orbit coupling is left out, which can move the gradients at and beside Eu. In our tests it moved some heavy elements' by next to nothing, and Bi's in Bi₂Se₃ by over half.", "The gradients are those of the magnetic state, whose order, uneven filling of the orbitals or slight distortion can give a site a gradient or an asymmetry that the structure's symmetry forbids.", "In a metal, Eu that is really trivalent or of intermediate valence can come out too nearly divalent, with a shift that is several mm/s too low.", "The remaining notes are on the crystal's structure and ground state.", "r²SCAN puts Eu's filled 4f levels too high, which narrows the gap of a compound of divalent Eu or closes it, and its volume can be 5% too small.", "r²SCAN can choose the wrong magnetic order in a metal."], "caution": "The crystal's structure or ground state is in some doubt; see the notes after the results.", "values": {"sites": {"Eu": {"isomer_shift_mm_per_s": -6.5, "quadrupole_coupling_mm_per_s": 18.34, "Vzz_1e21_V_per_m2": 14.6, "asymmetry": 0.16, "Vzz_axis": "at right angles to c (towards a neighbouring Al)"}}}, "structure": {"cell": {"a": 8.845, "c": 9.612}, "sites": [["Eu", "6h", 0.1935, 0.387, 0.25], ["Rh", "2a", 0, 0, 0], ["Rh", "6g", 0.5, 0, 0], ["Al", "2b", 0, 0, 0.25], ["Al", "4f", "1/3", "2/3", 0.0047], ["Al", "6h", 0.5628, 0.1256, 0.25], ["Al", "12k", 0.1626, 0.3252, 0.5774]], "relaxed_in": "r²SCAN", "starting_structure": "a measured one from the Crystallography Open Database"}, "ground_state": {"method": "r²SCAN", "program": "dft", "energy_above_hull_meV_per_atom": 0, "magnetic_order": "ferromagnetic", "kind_of_order_is_decided_in_this_method": false}, "notes_on_the_results": {"notes": ["No hyperfine field is given, since in our tests at Eu and Gd its contact part was 3 to 8 times the whole measured field.", "The remaining notes are on the crystal's structure and ground state.", "The magnetic order is undecided, since the lowest states are too close to rank with confidence."]}, "run_times": {"this_property": ["r²SCAN single point with electric field gradients, 2 runs (38 atoms, spin-polarised): 76 s (5×5×5 k-mesh) and 2.1 min (6×6×6 k-mesh) on 16 vCPUs (AMD EPYC)."]}}